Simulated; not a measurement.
{"formula": "LiTl2NpSe4", "space_group": "P2/m", "property": "band gap", "method": {"name": "HSE06, without phonons or spin–orbit coupling", "program": "dft", "known_error": "We have no test on such magnets, and in our tests on four magnetic dioxides of actinides HSE06 missed the measured gap by 0.3 eV on average."}, "notes": ["Whether the gap is direct is judged in the zone of the magnetic cell, which is twice as large as the crystal's primitive cell and folds its bands.", "Spin–orbit coupling, which is left out, may narrow or close this gap.", "In our tests on 202 insulators with thallium, it took 0.15 eV off the gap in the median, and up to 1.0.", "HSE06 with spin–orbit coupling isn't set up here for magnets.", "The remaining notes are on the crystal's structure and ground state.", "A partly filled 5f shell has several states in r²SCAN, and a calculation can end in one that is up to 0.1 eV per atom above the lowest, with another gap and another ranking of the magnetic orders.", "The ground state's moments on neptunium are the spins alone, without the orbital moments that spin–orbit coupling brings. The real moments on neptunium, and their order, may be quite different, or they may vanish.", "r²SCAN puts the filled 5f levels of neptunium too high and the empty ones too low, so the real gap may be much wider than r²SCAN's.", "The ground state's two gaps alone don't show whether spin–orbit coupling has inverted the bands.", "r²SCAN+rVV10 can choose the wrong magnetic order, or give one to a crystal that really has none."], "structure": {"cell": {"a": 6.786, "b": 4.163, "c": 7.901, "beta": 106.55}, "sites": [["Li", "1a", 0, 0, 0], ["Tl", "1f", 0, 0.5, 0.5], ["Tl", "1g", 0.5, 0, 0.5], ["Np", "1e", 0.5, 0.5, 0], ["Se", "2m", 0.2663, 0, 0.7958], ["Se", "2n", 0.2506, 0.5, 0.2047]], "relaxed_in": "r²SCAN+rVV10", "starting_structure": "a calculated one from the Alexandria database"}, "values": {"band_gap_eV": 0.4, "gap_type": "indirect", "least_direct_gap_eV": 0.47, "band_gap_with_spin_orbit_eV": null}, "ground_state": {"method": "r²SCAN+rVV10", "program": "dft", "energy_above_hull_meV_per_atom": 75, "band_gap_eV": 0.55, "band_gap_with_spin_orbit_eV": 0.36, "magnetic_order": "antiferromagnetic"}, "run_times": {"this_property": ["HSE06 single point with band energies, 2 runs (16 atoms, 18 k-points, bands at 12 k-points, spin-polarised): 15 to 17 min each on 16 vCPUs (Intel Xeon).", "PBEsol+U single point, 2 runs (16 atoms, 8 k-points, spin-polarised): 30 to 36 s each on 4 vCPUs (Intel Xeon).", "PBEsol+U search for the lowest filling of the orbitals (16 atoms, 8 k-points, spin-polarised, light settings): 4.7 min on 4 vCPUs (Intel Xeon).", "Together these used 9.0 vCPU-hours."]}}